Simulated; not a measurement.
{"formula": "Sc4Al3", "space_group": "P6/mmm", "property": "orbital make-up of the electronic states", "method": {"name": "r²SCAN, with Löwdin's projections of the states", "program": "our DFT code", "known_error": "In our tests on 61 crystals, our DFT code and VASP agreed within 0.05 eV on a centre and 1 point on a share nine times in ten, but another choice of orbitals often changes a share by 10 to 60% of itself, and typically moves a centre by 0.1 eV, or by 0.3 for an early metal's d and 0.7 for a metal's p."}, "notes": ["Our DFT code projects the states on free atoms' orbitals, made orthogonal by Löwdin's method, and our own script averages over energy, so counts and shares are approximate.", "A shell's centre is the mean energy of the middle 80% of its filled states, over all its element's atoms, and its marks are the means around their 10% and 90% points. Its count includes its share of the bonds, so a formally empty shell has one too.", "Energies are from the Fermi level, and states are counted down to −17 eV. A shell may have gaps between its marks, so its centre is a mean and needn't be a level. Weight in a distant band can pull a mark far out, and the centre too.", "Densities of states are of both spins, and are converged to about 5%, except beside narrow peaks and in dips. Those at the Fermi level are averaged over about 0.1 eV, so beside a steep edge they take in its tail.", "The rest of the states lies in shells that aren't named, such as most elements' outer s, or in no orbital, as between the atoms. Most metals' empty p shells aren't projected on, so their neighbours' counts and shares take in part of that weight.", "The d shell of Sc is wide enough to take in part of the neighbours' states, so its weight in the filled states and at the Fermi level can be too high."], "caution": "The crystal's structure or ground state is in some doubt; see the notes after the results.", "values": {"filled_shells": {"Sc 3d": {"electrons_per_atom": 1.9, "centre_eV": -0.95, "lower_mark_eV": -3.3, "upper_mark_eV": -0.1}, "Al 3p": {"electrons_per_atom": 2.5, "centre_eV": -2.62, "lower_mark_eV": -6.1, "upper_mark_eV": -0.5}}, "states_at_the_fermi_level_per_eV_per_atom": 1.06, "mean_states_per_eV_per_atom_in_ranges_from_the_fermi_level": {"−1.5 to 0 eV": 0.87, "−0.3 to 0 eV": 1.18, "0 to 0.3 eV": 0.91, "0 to 1.5 eV": 0.79}, "shares_at_the_fermi_level_percent": {"Sc 3d": 73, "Al 3p": 16, "the rest": 11}, "states_at_the_fermi_level_per_eV_per_atom_of_its_element": {"Sc 3d": 1.36, "Al 3p": 0.4}}, "structure": {"cell": {"a": 5.47, "c": 5.462}, "sites": [["Sc", "2c", "1/3", "2/3", 0], ["Sc", "2e", 0, 0, 0.2572], ["Al", "3g", 0.5, 0, 0.5]], "relaxed_in": "r²SCAN", "starting_structure": "a calculated one from the Alexandria database"}, "ground_state": {"method": "r²SCAN", "program": "our DFT code", "energy_above_hull_meV_per_atom": 92, "magnetic_order": "ferromagnetic", "kind_of_order_is_decided_in_this_method": false}, "notes_on_the_results": {"notes": ["Within 1.5 eV of the Fermi level the density of states, per eV and atom and averaged over about 0.1 eV, is highest (1.23) at −0.30 eV. Within 1.5 eV of the Fermi level it is lowest (0.43) at −1.35 eV.", "The remaining notes are on the crystal's structure and ground state.", "The magnetic order is undecided, since the lowest states are too close to rank with confidence. DFT often gives a metal weak moments that the real one lacks, so this one's may not be real."]}, "run_times": {"this_property": ["Our DFT code, r²SCAN single point with density of states, 2 runs (7 atoms, 2,352-point k-mesh for the density of states, spin-polarised): 11 s (448 k-points) and 32 s (1,210 k-points) on 16 vCPUs."]}}